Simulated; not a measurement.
{"formula": "LaCuSi2", "space_group": "Cmcm", "property": "optical response and colour of a metal", "method": {"name": "r²SCAN", "program": "dft", "known_error": "In our tests on 21 metals, its reflectance near 633 nm missed the measured one by 4 percentage points in the median, but by 19 to 28 in copper, TiN and AuAl₂, and in an earlier test by 38 in VN."}, "notes": ["The spectrum is that of independent particles, without local fields or spin–orbit coupling. The free electrons' damping isn't calculated, but taken as 0.1 eV. The transitions between bands are smeared by 0.1 eV, and their lifetimes, which would smooth peaks and dips, are left out.", "A reflectance is a flat surface's at normal incidence, and the colour is that of its mirror reflection in daylight. They and ε are means over polarisations. The film is free-standing and has that mean ε, and the sunlight is AM1.5G. The sphere is far smaller than the wavelength, and a value for a range is a mean over photon energy.", "r²SCAN puts the filled d bands of Cu too high, so any transitions from them begin too low, in a true metal by some tenths of an eV. r²SCAN misplaces the f levels of La, so the transitions from or to them are unreliable.", "The lowest plasmon is taken as the first energy at which ε₁ rises through zero with an ε₂ under 2, or under 5 if that zero is sharp. The strongest peak of energy loss can lie far higher. Over 8 eV ε₁ often grazes zero, so the plasmon can be many eV wide, and another zero could have counted. Its energy hasn't been tested against measurement."], "caution": "The crystal's structure or ground state is in some doubt; see the notes after the results.", "structure": {"cell": {"a": 4.303, "b": 17.025, "c": 4.093}, "sites": [["La", "4c", 0, 0.105, 0.25], ["Cu", "4c", 0, 0.322, 0.25], ["Si", "4c", 0, 0.4624, 0.25], ["Si", "4c", 0, 0.7517, 0.25]], "relaxed_in": "r²SCAN", "starting_structure": "a calculated one from the Open Quantum Materials Database"}, "values": {"unscreened_plasma_energy_of_free_electrons_eV": 3.46, "least_unscreened_plasma_energy_over_polarisations_eV": 2.37, "polarisation_of_plasmon_and_onset": "along a", "lowest_plasmon_eV": 14.74, "interband_onset_eV": null, "reflectance_percent": {"450 nm": 48, "550 nm": 54, "633 nm": 57, "650 nm": 57}, "permittivity_at_633_nm": {"ε1": -1.6, "ε2": 21}, "interband_ε2": {"0.5 eV": 65, "0.75 eV": 42, "1 eV": 33, "1.25 eV": 29, "1.5 eV": 27, "2 eV": 21, "3 eV": 14, "5 eV": 7.9}, "plasmonic_quality_−ε1/ε2_at_633_nm": 0.08, "colour_CIELAB": {"L*": 79, "a*": 0, "b*": 5, "C*": 5}, "sunlight_absorbed_by_an_opaque_piece_percent": 42, "daylight_through_a_10_nm_film_percent": 24, "width_of_hyperbolic_range_eV": 0.0, "absorption_of_a_small_sphere_in_water_um2_per_um3": {"400 to 700 nm": 15, "700 to 1350 nm": 4.7}, "mean_interband_ε2_from_800_to_2500_nm": 37}, "ground_state": {"method": "r²SCAN", "program": "dft", "energy_above_hull_meV_per_atom": 15, "magnetic_order": "none"}, "notes_on_the_results": {"notes": ["The free electrons' plasma energy is 3.46 eV (4.2 along a, 2.4 along b and 3.6 along c). The plasmon is given for light polarised along a, where the crystal conducts best. That polarisation's ε₁ first rises through zero at 2.62 eV, but with an ε₂ of 12 that is too damped to count as a plasmon. The lowest zero that is sharp, or has little loss, is the plasmon at 14.74 eV.", "For light polarised along a, the ε₂ of the transitions between bands is already over 1 at 0.3 eV, the lowest energy that is looked at, so no onset is given. A clear window, in which it stays under 1 just above the plasmon, is looked for only where the plasmon lies under 5 eV.", "At 633 nm, by axis, ε is −4.2 + 18i along a, 3.3 + 22i along b and −4.1 + 25i along c. Depending on the polarisation, it reflects 57% along a, 53% along b and 60% along c, a contrast of 7 points.", "The absorption of a small sphere of it in water has no strong, clear peak between 0.5 and 5 eV, but rises to 64 μm² per μm³ by 5 eV. The sphere's plasmon needs ε₁ near −3.5 and a small ε₂.", "From 0.34 eV to 3.69 eV, ε₁ is negative for one polarisation and positive for another. But to count as hyperbolic it has to be larger in size than ε₂ in both, and no such range is 0.05 eV wide. Within that stretch it comes nearest at 1.24 eV, where ε is −12 + 30i along a, 15 + 23i along b and 0.37 + 37i along c.", "The remaining notes are on the crystal's structure and ground state.", "Another structure of this formula, one built by analogy with a form of EuCuSi₂, in space group Cmcm too but with its atoms arranged differently, lies 11 meV per atom below the crystal."]}, "run_times": {"this_property": ["r²SCAN single point with independent-particle optics (8 atoms, 432 k-points, 216-point k-mesh for the optics, 108 bands, k·p interpolation between the k-points): 74 s on 4 vCPUs (AMD EPYC)."]}}